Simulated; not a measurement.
{"formula": "InGa", "space_group": "Pmmm", "property": "plasma frequency and Fermi velocity", "method": {"name": "r²SCAN", "program": "The DFT code and BoltzTraP2 26.3.1", "known_error": "In our tests on 28 metals, its plasma frequencies missed the measured ones by 13% in the median and were mostly too high, most of all in the magnets Fe and FeSn, at 1.7 and 2.6 times the measured."}, "notes": ["BoltzTraP2 interpolated the bands from 678 irreducible k-points. The sums over the Fermi surface are at 300 K, without spin–orbit coupling. The plasma frequency is Drude's, unscreened. All electrons are taken to have one mean free path λ, which isn't calculated. Correlations that make electrons heavier are left out."], "values": {"plasma_frequency_eV": 10.85, "rms_fermi_velocity_1e5_m_per_s": 15.9, "resistivity_times_mean_free_path_1e-16_ohm_m2": 6.93, "lowest_plasma_frequency_eV": 10.75, "highest_plasma_frequency_eV": 10.89, "resistivity_times_mean_free_path_along_best_axis_1e-16_ohm_m2": 6.82, "resistivity_times_mean_free_path_along_worst_axis_1e-16_ohm_m2": 7.04}, "structure": {"cell": {"a": 3.194, "b": 3.291, "c": 4.213}, "sites": [["In", "1a", 0, 0, 0], ["Ga", "1h", 0.5, 0.5, 0.5]], "relaxed_in": "r²SCAN", "starting_structure": "a calculated one from the Alexandria database"}, "ground_state": {"method": "r²SCAN", "program": "dft", "energy_above_hull_meV_per_atom": 105, "magnetic_order": "none"}, "notes_on_the_results": {"notes": ["The plasma frequency is 10.89 eV along a, 10.89 along b and 10.75 along c, with a root mean square of 10.85. On their own k-mesh, these sums have 0.39 states per eV and atom at the Fermi level.", "The resistivity times λ is 6.82 × 10⁻¹⁶ Ω m² along a, 6.92 along b and 7.04 along c, with a harmonic mean of 6.93.", "The remaining notes are on the crystal's structure and ground state.", "The crystal's structure is within 0.1 Å of space group P4/mmm.", "Another structure of this formula, one from Alexandria in space group P2_1/m, lies 44 meV per atom below the crystal."]}, "run_times": {"this_property": ["r²SCAN single point with band energies, 3 runs (2 atoms, 972 k-points): from 10 s (bands at 280 k-points) to 15 s (bands at 678 k-points) on 4 vCPUs (Intel Xeon), summing to 36 s.", "BoltzTraP2, band interpolation and Boltzmann transport, 2 runs (2 atoms, 4 bands): 9 s (280 irreducible k-points) and 9 s (678 irreducible k-points) on 4 vCPUs (Intel Xeon).", "Together these used 3.6 vCPU-minutes."]}}